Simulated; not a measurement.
{"formula": "V4AuC3", "space_group": "P6_3/mmc", "property": "relaxed structure and formation energy", "method": {"name": "r²SCAN", "program": "dft", "known_error": "On alloys and other crystals with few anions or none in our tests, it missed measured formation enthalpies by 0.05 eV per atom and volumes by 1.5% on average. Its competing phases and elements may have used any of our builds. Put on one zero, their energies agreed within 0.13 meV per atom in nine of ten, but about one magnetic run in fifty ended in another state."}, "notes": ["A learned potential took the relaxation's first steps, and DFT finished it. No distortion of lower symmetry was looked for, except any that an order of spins or orbitals brings, so the crystal may be unstable against one.", "The values with spin–orbit coupling rest on a further run, with no atom moved. All the others leave it out.", "The hull is built from a list of measured and predicted phases of these elements, in the same method. Most of those were relaxed by a learned potential and then loosely by DFT, which in a few left the potential's cell as it was.", "In our tests the cohesive energies of 22 transition metals missed by 0.4 eV per atom on average, and a compound carries its elements' errors in proportion.", "The states at the Fermi level are averaged over about 0.1 eV.", "A label such as V1 counts that element's sites, in the structure's order.", "The formation energy is relative to bcc V, fcc Au and graphite.", "Our list of phases has no other structure of this formula, so none was compared."], "values": {"formation_energy_eV_per_atom": -0.511, "energy_above_hull_meV_per_atom": 61, "cohesive_energy_eV_per_atom": 6.13, "band_gap_eV": 0.0, "states_at_fermi_level_per_eV_per_atom": 0.56, "unenhanced_sommerfeld_coefficient_mJ_per_K2_per_mol_of_atoms": 1.32, "density_g_per_cm3": 8.52, "volume_Å3_per_atom": 10.64, "magnetic_order": "none", "formation_energy_with_spin_orbit_eV_per_atom": -0.518, "band_gap_with_spin_orbit_eV": 0.0, "states_at_fermi_level_with_spin_orbit_per_eV_per_atom": 0.56, "dimensions_of_bonding": 3, "is_polar": false, "nearest_neighbours_Å": {"V–C": 1.98, "V–Au": 2.84}, "neighbours": {"V1": "3 C at 1.98 Å, 9 V (3 at 2.82 and 6 at 2.92 Å) and 3 Au at 2.84 Å", "V2": "6 C (3 at 2.08 and 3 at 2.09 Å) and 12 V (3 at 2.82, 6 at 2.92 and 3 at 2.98 Å) [VC₆ octahedron]", "Au": "6 V at 2.84 Å and 6 Au at 2.92 Å [anticuboctahedron]", "C1": "6 V at 2.09 Å", "C2": "6 V (3 at 1.98 and 3 at 2.08 Å)"}, "lowest_mixture_of_other_formulas": [{"formula": "V6C5", "space_group": "P3_112", "share_of_atoms": 0.825, "formation_energy_eV_per_atom": -0.662, "structure_is_from": "the Materials Project"}, {"formula": "VAu3", "space_group": "P4/mmm", "share_of_atoms": 0.1, "formation_energy_eV_per_atom": -0.134, "structure_is_from": "Alexandria"}, {"formula": "VAu2", "space_group": "Immm", "share_of_atoms": 0.075, "formation_energy_eV_per_atom": -0.168, "structure_is_from": "the Materials Project"}], "energy_above_that_mixture_meV_per_atom": 61}, "structure": {"cell": {"a": 2.919, "c": 23.07}, "sites": [["V", "4e", 0, 0, 0.1511], ["V", "4f", "1/3", "2/3", 0.0533], ["Au", "2c", "1/3", "2/3", 0.25], ["C", "2a", 0, 0, 0], ["C", "4f", "1/3", "2/3", 0.6063]], "relaxed_in": "r²SCAN", "before_relaxation": {"source": "a calculated one from the Open Quantum Materials Database", "space_group": "P6_3/mmc", "cell": {"a": 2.928, "c": 23.183}, "sites": [["V", "4e", 0, 0, 0.1508], ["V", "4f", "1/3", "2/3", 0.0533], ["Au", "2c", "1/3", "2/3", 0.25], ["C", "2a", 0, 0, 0], ["C", "4f", "1/3", "2/3", 0.6057]]}}, "notes_on_the_results": {"notes": ["Through its 3 C, V1 shares edges with 3 V, and corners with 9 V (V–C–V 95 to 176°). Through its 6 C, V2 shares edges with 12 V, and corners with 6 V (V–C–V 176 to 180°). That count leaves out Au.", "No lower state came from starting with parallel or opposed spins."]}, "run_times": {"relaxation_and_ground_state": ["The learned potential PET-OMat, first guess at the structure, which DFT may not use (16 atoms): 7 s on 4 vCPUs (Intel Xeon).", "r²SCAN single point, 11 runs (16 atoms): from 10 s (288 k-points, light settings) to 36 s (288 k-points, spin-polarised, light settings) on 4 vCPUs (AMD EPYC), summing to 4.5 min.", "r²SCAN single point, 5 runs (spin-polarised, light settings): from 9 s (16 atoms, 288 k-points) to 42 s (32 atoms, 144 k-points) on 16 vCPUs, summing to 1.9 min.", "r²SCAN relaxation (16 atoms, 338 k-points, 5 steps): 11 s on 16 vCPUs (AMD EPYC).", "r²SCAN single point with band energies (16 atoms, 392 k-points, bands at 122 k-points): 14 s on 16 vCPUs (Intel Xeon).", "r²SCAN single point with density of states (16 atoms, 200 k-points, 1,600-point k-mesh for the density of states): 8 s on 16 vCPUs (AMD EPYC).", "r²SCAN+SOC single point with density of states (16 atoms, 200 k-points, 1,600-point k-mesh for the density of states): 33 s on 16 vCPUs (Intel Xeon).", "Together these used 67 vCPU-minutes."]}}